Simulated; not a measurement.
{"material": "amorphous SiO₂/largely crystalline HfO₂ with an oxide layer of 75% Ba and 25% Po", "family": "dipole layers between amorphous silica and largely crystalline hafnia", "design": {"dopant": "Ba", "codopant": "Po", "share": 25}, "added_cations_1e14_per_cm2": {"Ba": 5.44, "Po": 1.81}, "method": "Learned potentials made this structure. NEP89 quenched the two films, and PET-MAD relaxed them, and then, with every mass set to 25 u, melted the middle of the stack at 5000 K, held it at 3200 K for 4.5 ps, cooled it to 1400 K in 9 ps and then to 100 K, and relaxed it. r²SCAN at 500 eV (PAW, Γ point, dipole correction) then relaxed it for up to 12 steps, towards 0.12 eV/Å. Atoms tagged 0 stayed where the potentials put them, and those tagged 2 moved as one body. The undoped stacks' and crystalline oxides' values were calculated beforehand in the DFT code, with the same PAW files. A threshold shift is the vacuum step of a blank, which is the same stack with a layer of HfO₂, less this stack's.", "check_against_measurements": "This method missed its check: for six elements, differences between mean shifts were 0.32 V off, where 0.25 was allowed and predicting no change gives 0.44. That supports a large change's direction, and not its size. The other quantities are unchecked. No measured shift was compared for Ba. No measured shift was compared for Po.", "limits": "There is no silicon channel, gate metal or fixed charge, and the layer was put at the interface by hand. The potentials have no explicit long-range electrostatics. PET-MAD's energies favour large dipoles more than r²SCAN's do, so it probably exaggerates differences between layers. The slab's free faces can set its gap. The melt's height is fixed by an assumed volume for each oxide, which the added thickness mostly repeats.", "note": "This is one small glass. Its step scatters from glass to glass by 0.6 to 1.2 V, depending on the layer, so only the mean of many is a prediction. A state's shares are as the DFT code divides it among the atoms, and another division would give other shares.", "zero_of_the_shifts": "The blank only adds HfO₂ to HfO₂, which should shift nothing, yet its vacuum step lies 0.26 ± 0.05 V from that of the stack with no layer, for an unknown cause. So the zero of these shifts is unsure by about that much, and those from the blank were mostly more negative than the measured ones.", "threshold_shift_of_all_cells_V": {"mean": -1.208, "standard_error": 0.083, "cells": 128, "mean_from_the_stack_with_no_layer": -0.944}, "r2SCAN": {"vacuum_step_hafnia_less_silica_eV": -1.33, "slab_gap_eV": 3.545, "highest_filled_state_shares": {"Si": 0.0, "O": 0.94, "Hf": 0.03, "Po": 0.0, "Ba": 0.03}, "lowest_empty_state_shares": {"Si": 0.01, "O": 0.51, "Hf": 0.11, "Po": 0.34, "Ba": 0.02}, "threshold_shift_V": -0.602, "largest_force_left_eV_per_angstrom": 0.054, "dopants": {"Ba": {"effective_coordination_number": 6.33, "oxygen_bond_angstrom": 2.755, "share_of_its_oxygens_on_Si": 0.58, "share_of_its_oxygens_on_Hf": 0.36}, "Po": {"effective_coordination_number": 3.55, "oxygen_bond_angstrom": 2.08, "share_of_its_oxygens_on_Si": 0.25, "share_of_its_oxygens_on_Hf": 0.5}}, "Si_O_Si_bridges": 45, "oxygens_on_one_Si": 7, "O_O_bonds": 0}, "structure_from_the_learned_potentials": {"cell_angstrom": [10.5, 10.5, 30.0], "elements": "Si O O O O Si Si O O O Si O Si O O Si Si O Si Si O O O O O O O Si O O Si O O O O O O O Si O Si Si O O Si O Si O O O O Si O O O O Si O O O Si O O Si O O Si O O Si Si Si O Hf Hf O O O O O O O O Hf O Hf O O O O O Hf O Hf O Hf O O O O O Hf Hf O O Hf Hf O O O O O Hf Hf O O O O Hf Hf O O O O Hf Hf O O O O Hf Hf O O Hf Hf O Hf Hf O O O Hf O Po O O O Ba O O Ba Po Ba O O Ba O O O Ba Ba", "tags": "000001011011011100101010101100101100001101100101011011011110000110100100221222121111112221212121122121112212111222111122122112111222222112212211111111111111111111", "positions_angstrom": [[2.89, 8.423, 6.024], [7.888, 6.806, 6.372], [8.286, 2.009, 7.35], [9.665, 8.575, 5.876], [4.387, 8.602, 5.448], [9.117, 4.826, 12.829], [6.776, 9.222, 8.905], [4.472, 3.552, 10.374], [0.268, 5.17, 12.924], [8.072, 8.752, 8.041], [8.438, 10.218, 13.792], [0.55, 5.819, 10.431], [1.938, 3.24, 7.091], [7.331, 10.3, 9.956], [9.276, 7.904, 11.756], [9.646, 5.107, 9.93], [1.843, 8.073, 8.565], [3.144, 2.26, 6.611], [8.128, 7.522, 12.741], [1.388, 6.0, 6.565], [8.881, 3.456, 13.565], [4.971, 0.527, 5.858], [3.316, 2.06, 12.278], [1.742, 9.541, 5.666], [8.698, 5.012, 11.244], [8.966, 5.626, 8.56], [6.554, 7.468, 12.284], [2.82, 8.287, 11.539], [0.643, 9.047, 8.023], [0.4, 2.81, 6.786], [0.75, 2.609, 9.613], [2.182, 4.626, 6.328], [5.357, 9.607, 11.12], [2.969, 9.732, 12.284], [7.006, 9.18, 5.613], [5.868, 2.868, 6.303], [1.496, 6.551, 8.097], [10.315, 5.756, 6.268], [3.773, 0.629, 12.937], [6.33, 7.803, 9.648], [8.16, 8.385, 6.447], [6.386, 0.366, 11.458], [7.758, 0.18, 12.378], [10.125, 0.452, 6.396], [8.85, 5.644, 6.936], [0.989, 1.99, 11.034], [0.329, 9.528, 6.486], [2.028, 8.475, 10.115], [4.987, 1.571, 8.362], [9.998, 3.607, 9.525], [4.161, 7.414, 11.299], [9.874, 1.693, 7.368], [10.009, 10.437, 13.629], [6.215, 1.818, 10.748], [2.157, 7.042, 5.588], [8.36, 6.106, 13.534], [5.641, 8.025, 11.07], [2.571, 4.59, 11.831], [8.131, 8.587, 14.027], [5.635, 9.435, 7.778], [4.702, 1.822, 6.769], [6.578, 3.609, 8.664], [3.113, 8.473, 7.641], [1.372, 5.653, 11.821], [7.749, 0.353, 15.127], [1.97, 3.516, 8.676], [3.934, 3.601, 11.95], [10.328, 1.296, 8.852], [8.047, 4.34, 6.472], [5.542, 2.649, 9.537], [7.188, 3.207, 7.194], [5.518, 9.542, 6.165], [3.431, 2.044, 22.724], [10.43, 0.573, 24.117], [8.508, 7.177, 19.466], [6.926, 2.043, 22.729], [5.175, 4.531, 24.494], [5.181, 6.972, 24.545], [5.267, 8.68, 20.905], [5.182, 9.78, 24.49], [7.5, 0.503, 18.197], [5.947, 8.728, 16.483], [0.168, 0.895, 19.133], [3.61, 9.808, 20.359], [5.409, 0.692, 20.232], [10.403, 4.706, 20.39], [10.427, 4.571, 22.537], [10.425, 7.294, 22.732], [10.436, 9.822, 22.533], [8.602, 0.6, 20.503], [1.683, 9.777, 24.488], [5.165, 7.385, 18.415], [3.428, 4.572, 22.538], [3.215, 4.793, 20.45], [10.428, 2.046, 22.731], [7.018, 4.509, 20.415], [1.707, 9.075, 20.764], [3.428, 7.292, 22.734], [8.676, 4.531, 24.493], [0.007, 3.464, 18.731], [6.933, 7.29, 22.726], [1.673, 2.244, 18.763], [9.304, 4.685, 16.876], [1.488, 5.866, 20.269], [1.682, 1.719, 24.54], [3.431, 0.573, 24.115], [4.947, 2.247, 18.993], [8.674, 6.975, 24.552], [1.85, 9.078, 16.128], [9.976, 8.518, 18.822], [8.726, 3.296, 20.749], [3.434, 9.817, 22.534], [6.929, 5.824, 24.121], [8.677, 3.161, 23.019], [5.133, 3.688, 20.833], [3.794, 8.953, 18.564], [3.315, 3.587, 18.805], [1.975, 1.472, 16.922], [6.927, 0.575, 24.12], [8.678, 8.411, 23.017], [7.047, 8.556, 18.824], [1.676, 4.527, 24.493], [8.682, 9.784, 24.485], [4.348, 6.555, 16.92], [8.8, 2.053, 18.916], [1.678, 8.408, 23.017], [8.628, 8.59, 20.962], [3.081, 1.074, 19.561], [4.942, 1.71, 17.158], [5.176, 1.724, 24.547], [5.178, 3.163, 23.019], [5.181, 8.409, 23.018], [1.672, 6.969, 24.546], [6.929, 9.82, 22.536], [10.424, 5.823, 24.122], [6.952, 9.968, 20.382], [1.583, 3.315, 20.861], [1.679, 3.161, 23.017], [3.426, 5.822, 24.124], [9.642, 5.789, 18.564], [8.676, 1.724, 24.546], [6.93, 4.568, 22.538], [10.312, 9.803, 20.317], [6.893, 3.048, 18.986], [7.737, 9.495, 16.865], [5.383, 0.645, 12.896], [1.878, 7.175, 12.328], [0.237, 5.61, 15.945], [0.76, 2.25, 13.75], [3.138, 0.698, 14.429], [8.694, 5.829, 20.921], [9.984, 10.1, 10.75], [3.292, 10.467, 16.442], [5.676, 6.269, 14.846], [6.751, 6.051, 19.159], [4.875, 4.113, 13.122], [1.725, 7.063, 17.928], [4.078, 6.347, 19.706], [7.583, 5.157, 16.152], [8.889, 2.682, 16.967], [0.381, 7.759, 14.523], [6.679, 2.718, 15.242]]}, "structure_after_r2SCAN": {"cell_angstrom": [10.5, 10.5, 30.0], "elements": "Si O O O O Si Si O O O Si O Si O O Si Si O Si Si O O O O O O O Si O O Si O O O O O O O Si O Si Si O O Si O Si O O O O Si O O O O Si O O O Si O O Si O O Si O O Si Si Si O Hf Hf O O O O O O O O Hf O Hf O O O O O Hf O Hf O Hf O O O O O Hf Hf O O Hf Hf O O O O O Hf Hf O O O O Hf Hf O O O O Hf Hf O O O O Hf Hf O O Hf Hf O Hf Hf O O O Hf O Po O O O Ba O O Ba Po Ba O O Ba O O O Ba Ba", "tags": "000001011011011100101010101100101100001101100101011011011110000110100100221222121111112221212121122121112212111222111122122112111222222112212211111111111111111111", "positions_angstrom": [[2.89, 8.423, 6.024], [7.888, 6.806, 6.372], [8.286, 2.009, 7.35], [9.665, 8.575, 5.876], [4.387, 8.602, 5.448], [9.037, 4.84, 12.814], [6.776, 9.222, 8.905], [4.43, 3.582, 10.303], [0.195, 5.156, 12.892], [8.072, 8.752, 8.041], [8.366, 10.269, 13.722], [0.5, 5.823, 10.415], [1.938, 3.24, 7.091], [7.297, 10.331, 9.932], [9.188, 7.922, 11.701], [9.611, 5.087, 9.924], [1.843, 8.073, 8.565], [3.144, 2.26, 6.611], [8.04, 7.565, 12.697], [1.388, 6.0, 6.565], [8.774, 3.507, 13.606], [4.971, 0.527, 5.858], [3.303, 2.004, 12.137], [1.742, 9.541, 5.666], [8.644, 4.969, 11.22], [8.966, 5.626, 8.56], [6.463, 7.558, 12.267], [2.775, 8.241, 11.521], [0.643, 9.047, 8.023], [0.4, 2.81, 6.786], [0.745, 2.607, 9.61], [2.182, 4.626, 6.328], [5.266, 9.632, 10.978], [2.923, 9.671, 12.271], [7.006, 9.18, 5.613], [5.868, 2.868, 6.303], [1.496, 6.551, 8.097], [10.315, 5.756, 6.268], [3.706, 0.594, 12.857], [6.34, 7.793, 9.634], [8.16, 8.385, 6.447], [6.327, 0.363, 11.39], [7.696, 0.186, 12.302], [10.125, 0.452, 6.396], [8.85, 5.644, 6.936], [0.954, 2.0, 11.038], [0.329, 9.528, 6.486], [1.989, 8.462, 10.113], [4.987, 1.571, 8.362], [9.988, 3.599, 9.508], [4.122, 7.39, 11.246], [9.874, 1.693, 7.368], [9.932, 10.494, 13.561], [6.161, 1.848, 10.752], [2.157, 7.042, 5.588], [8.274, 6.144, 13.464], [5.576, 8.051, 11.008], [2.489, 4.533, 11.782], [8.078, 8.633, 13.976], [5.635, 9.435, 7.778], [4.702, 1.822, 6.769], [6.578, 3.609, 8.664], [3.113, 8.473, 7.641], [1.311, 5.612, 11.795], [7.607, 0.404, 15.006], [1.97, 3.516, 8.676], [3.855, 3.558, 11.857], [10.328, 1.296, 8.852], [8.047, 4.34, 6.472], [5.523, 2.665, 9.516], [7.188, 3.207, 7.194], [5.518, 9.542, 6.165], [2.927, 2.003, 22.429], [9.926, 0.532, 23.822], [8.005, 7.14, 19.17], [6.422, 2.002, 22.434], [4.672, 4.49, 24.199], [4.677, 6.931, 24.25], [4.772, 8.644, 20.612], [4.678, 9.739, 24.195], [7.039, 0.459, 17.944], [5.456, 8.911, 16.096], [-0.315, 0.883, 18.85], [3.123, 9.792, 20.075], [4.902, 0.661, 19.953], [9.908, 4.685, 20.11], [9.923, 4.53, 22.242], [9.921, 7.254, 22.437], [9.932, 9.781, 22.238], [8.106, 0.564, 20.24], [1.179, 9.736, 24.193], [4.682, 7.328, 18.196], [2.924, 4.531, 22.244], [2.712, 4.73, 20.172], [9.924, 2.005, 22.436], [6.53, 4.472, 20.14], [1.207, 9.062, 20.444], [2.925, 7.251, 22.439], [8.172, 4.49, 24.198], [-0.472, 3.463, 18.43], [6.429, 7.25, 22.431], [1.177, 2.236, 18.434], [8.954, 4.662, 16.619], [1.004, 5.827, 20.047], [1.179, 1.678, 24.246], [2.927, 0.532, 23.82], [4.466, 2.242, 18.718], [8.171, 6.934, 24.257], [1.548, 9.116, 15.92], [9.45, 8.528, 18.516], [8.251, 3.27, 20.461], [2.931, 9.776, 22.239], [6.425, 5.784, 23.826], [8.173, 3.12, 22.724], [4.63, 3.649, 20.539], [3.327, 8.889, 18.321], [2.824, 3.554, 18.509], [1.513, 1.555, 16.564], [6.424, 0.534, 23.825], [8.174, 8.37, 22.722], [6.528, 8.51, 18.524], [1.172, 4.486, 24.198], [8.179, 9.743, 24.19], [3.957, 6.543, 16.646], [8.313, 2.023, 18.638], [1.174, 8.367, 22.722], [8.121, 8.55, 20.66], [2.609, 0.989, 19.1], [4.542, 1.753, 16.881], [4.672, 1.683, 24.252], [4.674, 3.122, 22.724], [4.678, 8.368, 22.723], [1.168, 6.929, 24.252], [6.425, 9.78, 22.241], [9.92, 5.782, 23.827], [6.457, 9.935, 20.088], [1.094, 3.261, 20.557], [1.175, 3.12, 22.722], [2.922, 5.782, 23.829], [9.212, 5.789, 18.314], [8.173, 1.683, 24.251], [6.426, 4.528, 22.243], [9.804, 9.785, 20.021], [6.411, 3.019, 18.729], [7.267, 9.476, 16.595], [5.319, 0.572, 12.842], [1.857, 7.116, 12.31], [-0.05, 5.577, 15.783], [0.68, 2.284, 13.816], [3.048, 0.722, 14.328], [8.194, 5.804, 20.636], [9.962, 10.126, 10.74], [2.92, 10.522, 16.321], [5.366, 6.283, 14.62], [6.257, 6.005, 18.9], [4.772, 4.074, 13.049], [1.252, 7.099, 17.77], [3.562, 6.29, 19.434], [7.244, 5.26, 15.978], [8.408, 2.673, 16.723], [0.222, 7.733, 14.372], [6.324, 2.686, 15.01]]}, "run_times": ["melt and quench of 2 cells with the learned potential PET-MAD, 64 runs (162 atoms): 1,970 to 12,846 s each on 4 vCPUs (AMD EPYC, Intel Xeon).", "r²SCAN relaxation, 128 runs (162 atoms): 371 to 2,532 s each on 16 vCPUs (AMD EPYC, Intel Xeon).", "HSE06 single point, 4 runs (162 atoms): 584 to 1,464 s each on 16 vCPUs (AMD EPYC, Intel Xeon)."]}